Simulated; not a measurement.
{"formula": "ZrNi12In3", "space_group": "P4/mmm", "property": "relaxed structure and formation energy", "method": {"name": "r²SCAN", "program": "dft", "known_error": "On magnetic metals in our tests, it missed measured formation enthalpies by 0.08 eV per atom and volumes by 2% on average. Its competing phases and elements may have used any of our builds. Put on one zero, their energies agreed within 0.13 meV per atom in nine of ten, but about one magnetic run in fifty ended in another state."}, "notes": ["A learned potential took the relaxation's first steps, and DFT finished it. No distortion of lower symmetry was looked for, except any that an order of spins or orbitals brings, so the crystal may be unstable against one.", "The hull is built from a list of measured and predicted phases of these elements, in the same method. Most of those were relaxed by a learned potential and then loosely by DFT, which in a few left the potential's cell as it was.", "In our tests the cohesive energies of 22 transition metals missed by 0.4 eV per atom on average, and a compound carries its elements' errors in proportion.", "The states at the Fermi level are averaged over about 0.1 eV.", "A label such as Ni1 counts that element's sites, in the structure's order.", "The formation energy is relative to ω-Zr (lower in r²SCAN than its usual form), ferromagnetic fcc Ni and tetragonal In.", "Our list of phases has no other structure of this formula, so none was compared."], "caution": "Some of these results are doubtful; see the notes after them.", "values": {"formation_energy_eV_per_atom": -0.141, "energy_above_hull_meV_per_atom": 58, "cohesive_energy_eV_per_atom": 4.44, "band_gap_eV": 0.0, "states_at_fermi_level_per_eV_per_atom": 0.7, "unenhanced_sommerfeld_coefficient_mJ_per_K2_per_mol_of_atoms": 1.64, "density_g_per_cm3": 9.33, "volume_Å3_per_atom": 12.68, "magnetic_order": "ferromagnetic", "kind_of_order_is_decided_in_this_method": false, "net_moment_μB_per_formula_unit": 2.4, "dimensions_of_bonding": 3, "is_polar": false, "nearest_neighbours_Å": {"Ni–In": 2.61, "Ni–Ni": 2.61, "Zr–Ni": 2.62}, "neighbours": {"Zr": "12 Ni at 2.62 Å [cuboctahedron]", "Ni1": "8 Ni at 2.62 Å and 4 Zr at 2.62 Å [cuboctahedron]", "Ni2, Ni3 and Ni5": "8 Ni at 2.61 to 2.62 Å and 4 In at 2.61 to 2.62 Å [cuboctahedron]", "Ni4": "2 In at 2.62 Å, 8 Ni at 2.62 Å and 2 Zr at 2.62 Å [cuboctahedron]", "In1 and In2": "12 Ni at 2.61 to 2.62 Å [cuboctahedron]"}, "shortest_distances_of_other_pairs_Å": {"In–In": 3.68, "Zr–In": 3.69, "Zr–Zr": 3.71}, "lowest_mixture_of_other_formulas": [{"formula": "ZrNi4In", "space_group": "F-43m", "share_of_atoms": 0.375, "formation_energy_eV_per_atom": -0.382, "structure_is_from": "the Materials Project"}, {"formula": "Ni", "share_of_atoms": 0.375}, {"formula": "NiIn", "space_group": "P6/mmm", "share_of_atoms": 0.25, "formation_energy_eV_per_atom": -0.222, "structure_is_from": "the Materials Project"}], "energy_above_that_mixture_meV_per_atom": 58}, "structure": {"cell": {"a": 3.709, "c": 14.741}, "sites": [["Zr", "1a", 0, 0, 0], ["Ni", "1c", 0.5, 0.5, 0], ["Ni", "1d", 0.5, 0.5, 0.5], ["Ni", "2h", 0.5, 0.5, 0.2506], ["Ni", "4i", 0, 0.5, 0.1254], ["Ni", "4i", 0, 0.5, 0.375], ["In", "1b", 0, 0, 0.5], ["In", "2g", 0, 0, 0.2506]], "relaxed_in": "r²SCAN", "before_relaxation": {"source": "a guess, made by putting other elements into a structure that a learned potential had relaxed, and scaling its cell", "space_group": "P4/mmm", "cell": {"a": 3.699, "c": 14.812}, "sites": [["Zr", "1a", 0, 0, 0], ["Ni", "1c", 0.5, 0.5, 0], ["Ni", "1d", 0.5, 0.5, 0.5], ["Ni", "2h", 0.5, 0.5, 0.2491], ["Ni", "4i", 0, 0.5, 0.1237], ["Ni", "4i", 0, 0.5, 0.3748], ["In", "1b", 0, 0, 0.5], ["In", "2g", 0, 0, 0.2501]]}}, "notes_on_the_results": {"notes": ["The magnetic order is undecided, since the lowest states are too close to rank with confidence. DFT often gives a metal weak moments that the real one lacks, so this one's may not be real."]}, "run_times": {"relaxation_and_ground_state": ["The learned potential PET-OMat, first guess at the structure, which DFT may not use (16 atoms): 7 s on 4 vCPUs (AMD EPYC).", "r²SCAN single point, 16 runs (16 atoms): from 11 s (196 k-points, light settings) to 2.0 min (196 k-points, spin-polarised, light settings) on 4 vCPUs (Intel Xeon), summing to 19 min.", "r²SCAN single point, 22 runs (spin-polarised): from 20 s (16 atoms, 256 k-points, light settings) to 2.8 min (32 atoms, 100 k-points, light settings) on 16 vCPUs, summing to 19 min.", "r²SCAN relaxation (16 atoms, 196 k-points, spin-polarised, 5 steps): 37 s on 16 vCPUs (AMD EPYC).", "r²SCAN single point, 7 runs (32 atoms, spin-polarised, light settings): from 3.0 min to 14 min (both of those: 100 k-points) on 16 vCPUs, summing to 50 min.", "r²SCAN single point with band energies (16 atoms, 1,296 k-points, bands at 123 k-points, spin-polarised): 87 s on 16 vCPUs (Intel Xeon).", "Together these used 20 vCPU-hours."]}}